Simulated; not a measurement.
{"formula": "TaP2O7", "space_group": "Pa-3", "property": "Bader charges", "method": {"name": "r²SCAN, with Bader's analysis of the density", "program": "our DFT code", "known_error": "In our tests on over 100 crystals, our DFT code's and VASP's mean charges of an element differed by 0.01 e in the median, and by about 0.3 e at most, in perchlorates, where our DFT code's match a calculation with all the electrons."}, "notes": ["Sites are numbered by element in the order of the structure's list, and are given only where an element's atoms differ by 0.05 e or more.", "A Bader charge is not an oxidation state: in a salt it's usually smaller, and in an alloy it also counts how the atoms share the space.", "Our own script averages the atoms' charges, and gives any maximum of the density on a bond between two like atoms of a non-metal or metalloid to those atoms.", "The values leave out spin–orbit coupling.", "The remaining notes are on the crystal's structure and ground state.", "The magnetic orders were compared without spin–orbit coupling, which is strong on Ta, and can change which is lowest.", "r²SCAN can choose the wrong magnetic order, or give one to a crystal that really has none."], "caution": "The crystal's structure or ground state is in some doubt; see the notes after the results.", "values": {"mean_charges_e": {"Ta": 2.79, "P": 3.94, "O": -1.53}, "charges_of_unlike_sites_e": {"O1": -1.63, "O2": -1.51}, "mean_basin_volumes_Å3": {"Ta": 10.6, "P": 2.7, "O": 17.2}}, "structure": {"cell": {"a": 8.355}, "sites": [["Ta", "4a", 0, 0, 0], ["P", "8c", 0.3911, 0.3911, 0.3911], ["O", "4b", 0.5, 0.5, 0.5], ["O", "24d", 0.0568, 0.7203, 0.4174]], "relaxed_in": "r²SCAN", "starting_structure": "a calculated one from the Materials Project"}, "ground_state": {"method": "r²SCAN", "program": "our DFT code", "energy_above_hull_meV_per_atom": 87, "magnetic_order": "ferromagnetic"}, "notes_on_the_results": {"notes": ["The basins leave out 6% of the cell, where the density is under 0.001 electrons per bohr³.", "The remaining notes are on the crystal's structure and ground state.", "Another structure of this formula, one built by analogy with a form of VP₂O₇, in space group P2_1, lies 15 meV per atom below the crystal.", "A distortion to a lower symmetry strains the crystal by up to 1.3% and shifts atoms by up to 0.03 Å, which is averaged out in the structure that is given.", "Without a U, the gap in r²SCAN of a compound with moments on an open d shell can be several times too narrow."]}, "run_times": {"this_property": ["Our DFT code, r²SCAN single point with Bader charges (40 atoms, 96 k-points, spin-polarised): 2.0 min on 16 vCPUs (Intel Xeon)."]}}